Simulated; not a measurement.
{"formula": "AgV2F12", "space_group": "P-1", "property": "relaxed structure and formation energy", "method": {"name": "r²SCAN+rVV10", "program": "dft", "known_error": "On layered crystals in our tests, it missed measured formation enthalpies by 0.08 eV per atom and volumes by 1.9% on average; but in 131 F-rich crystals, r²SCAN+rVV10, mostly without a U, made every volume smaller than the measured one, by 6% on average. Its competing phases and elements may have used any of our builds. Put on one zero, their energies agreed within 0.13 meV per atom in nine of ten, but about one magnetic run in fifty ended in another state."}, "notes": ["The hull is built from a list of measured and predicted phases of these elements, in the same method. Most of those were relaxed by a learned potential and then loosely by DFT, which in a few left the potential's cell as it was.", "In our tests the cohesive energies of 22 transition metals missed by 0.4 eV per atom on average, and a compound carries its elements' errors in proportion.", "A label such as F1 counts that element's sites, in the structure's order.", "The formation energy is relative to fcc Ag, bcc V and F₂ molecules.", "Our list of phases has no other structure of this formula, so none was compared.", "Without a U, the gap in r²SCAN+rVV10 of a compound with moments on an open d shell can be several times too narrow.", "r²SCAN+rVV10 can choose the wrong magnetic order, or give one to a crystal that really has none."], "caution": "Some of these results are doubtful; see the notes after them.", "structure": {"cell": {"a": 4.873, "b": 5.241, "c": 8.583, "alpha": 75.7, "beta": 87.54, "gamma": 64.85}, "sites": [["Ag", "1a", 0, 0, 0], ["V", "2i", 0.2379, 0.5244, 0.7252], ["F", "2i", 0.1464, 0.2603, 0.2699], ["F", "2i", 0.1914, 0.2914, 0.6307], ["F", "2i", 0.213, 0.2792, 0.9258], ["F", "2i", 0.2841, 0.7528, 0.5564], ["F", "2i", 0.2956, 0.7362, 0.8612], ["F", "2i", 0.3637, 0.6854, 0.2349]], "relaxed_in": "r²SCAN+rVV10", "before_relaxation": {"source": "a guess, made by putting other elements into another crystal's structure, and relaxing or resizing it with learned potentials", "space_group": "P-1", "cell": {"a": 5.075, "b": 5.428, "c": 8.883, "alpha": 76.37, "beta": 87.72, "gamma": 64.13}, "sites": [["Ag", "1a", 0, 0, 0], ["V", "2i", 0.235, 0.5077, 0.742], ["F", "2i", 0.1394, 0.2831, 0.2488], ["F", "2i", 0.1893, 0.2834, 0.6473], ["F", "2i", 0.2126, 0.2613, 0.9315], ["F", "2i", 0.2772, 0.7291, 0.5791], ["F", "2i", 0.2882, 0.7149, 0.8752], ["F", "2i", 0.377, 0.6959, 0.2184]]}}, "values": {"formation_energy_eV_per_atom": -2.636, "energy_above_hull_meV_per_atom": 0, "cohesive_energy_eV_per_atom": 4.21, "band_gap_eV": 1.28, "gap_is_direct": false, "least_direct_gap_eV": 1.35, "density_g_per_cm3": 3.79, "volume_Å3_per_atom": 12.78, "magnetic_order": "ferromagnetic", "kind_of_order_is_decided_in_this_method": false, "net_moment_μB_per_formula_unit": 1.0, "dimensions_of_bonding": 2, "is_polar": false, "nearest_neighbours_Å": {"V–F": 1.71, "Ag–F": 2.09}, "neighbours": {"Ag": "6 F (2 at 2.09, 2 at 2.10 and 2 at 2.47 Å) [AgF₆ octahedron, uneven bonds, angles 85 to 95°]", "V": "6 F at 1.71 to 1.91 Å [VF₆ octahedron, uneven bonds, angles 83 to 97°]", "F1, F2 and F4": "1 V at 1.71 to 1.73 Å", "F3 and F5": "1 V at 1.90 to 1.91 Å and 1 Ag at 2.09 to 2.10 Å (V–F–Ag 132 to 135°)", "F6": "1 V at 1.78 Å and 1 Ag at 2.47 Å (V–F–Ag 138°)"}, "shortest_distances_of_other_pairs_Å": {"Ag–V": 3.65}, "lowest_mixture_of_other_formulas": [{"formula": "VF5", "space_group": "Pnma", "share_of_atoms": 0.8, "formation_energy_eV_per_atom": -2.949, "structure_is_from": "the Materials Project"}, {"formula": "AgF2", "space_group": "Pbca", "share_of_atoms": 0.2, "formation_energy_eV_per_atom": -1.343, "structure_is_from": "the Materials Project"}], "energy_above_that_mixture_meV_per_atom": -8}, "notes_on_the_results": {"notes": ["DFT reaches this structure both by itself and after a learned potential has taken the relaxation's first steps. No distortion of lower symmetry was looked for, except any that an order of spins or orbitals brings, so the crystal may be unstable against one.", "Through its 6 F, Ag shares corners with 6 V. Through its 6 F, V shares corners with 3 Ag.", "The strongest bonds, judged by their lengths, form layers, and the shortest contact between those is F–F at 2.79 Å.", "The magnetic order is undecided, since the lowest states are too close to rank with confidence.", "The band gap runs from the top of the valence bands at the zone-boundary point k = (0, 0.5, 0) in the majority spin to the bottom of the conduction bands at a point near k = (0.52, 0.22, 0.16) in the other. The least direct gap within one spin lies at a point near k = (0.54, 0.21, 0.09). Here k is in the reciprocal axes of the conventional cell."]}, "run_times": {"relaxation_and_ground_state": ["The learned potential PET-OMat, first guess at the structure, which DFT may not use (15 atoms): 13 s on 4 vCPUs (AMD EPYC).", "r²SCAN+rVV10 single point, 11 runs (spin-polarised): from 6 s (15 atoms, 48 k-points) to 22 s (60 atoms, 12 k-points, light settings) on 16 vCPUs (AMD EPYC), summing to 1.8 min.", "r²SCAN+rVV10 single point, 3 runs (15 atoms, 32 k-points, light settings): from 7 s to 13 s (spin-polarised) on 4 vCPUs (AMD EPYC), summing to 31 s.", "r²SCAN+rVV10 relaxation, 5 runs (spin-polarised): from 9 s (15 atoms, 60 k-points, 2 steps) to 33 s (30 atoms, 108 k-points, 2 steps) on 16 vCPUs (AMD EPYC), summing to 98 s.", "r²SCAN+rVV10 single point with band energies, 2 runs (15 atoms, 216 k-points, spin-polarised): 18 s (bands at 23 k-points) and 40 s (bands at 178 k-points) on 16 vCPUs.", "Together these used 73 vCPU-minutes."]}}